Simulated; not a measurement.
{"formula": "BaCu4As2", "space_group": "R-3m", "property": "electric field gradients and quadrupole couplings", "method": {"name": "r²SCAN", "program": "dft", "known_error": "In our tests on 74 crystals, 83 quadrupole couplings of various elements lay typically 10% from the measured ones, and within 25% four times in five, though small ones can be far off."}, "notes": ["The gradients are for atoms at rest. Vzz is the tensor's principal value of largest size. A coupling is the size of eQVzz/h, for the isotope's tabulated quadrupole moment Q (Stone, IAEA, INDC(NDS)-0833, 2021). A site's number counts its element's sites in the structure's order.", "The remaining notes are on the crystal's structure and ground state.", "A real form can lie above another if it is made at high pressure or temperature. DFT can also misrank two forms, as r²SCAN puts rutile above anatase, and hcp Co above bcc."], "caution": "Some of these results are doubtful; see the notes after them.", "structure": {"cell": {"a": 4.189, "c": 24.705}, "sites": [["Ba", "3a", 0, 0, 0], ["Cu", "6c", 0, 0, 0.1445], ["Cu", "6c", 0, 0, 0.4442], ["As", "6c", 0, 0, 0.2428]], "relaxed_in": "r²SCAN", "starting_structure": "a measured one from the Crystallography Open Database"}, "values": {"sites": {"Ba": {"Vzz_1e21_V_per_m2": -9.44, "asymmetry": 0.0, "isotope": "137Ba", "quadrupole_coupling_size_MHz": 53.9, "highest_NQR_line_MHz": 26.9}, "Cu1": {"Vzz_1e21_V_per_m2": 0.13, "asymmetry": 0.0, "Vzz_axis": "along c (towards a neighbouring As)", "isotope": "63Cu", "quadrupole_coupling_size_MHz": 0.687, "highest_NQR_line_MHz": 0.343}, "Cu2": {"Vzz_1e21_V_per_m2": 4.39, "asymmetry": 0.0, "Vzz_axis": "along c (towards a neighbouring Cu)", "isotope": "63Cu", "quadrupole_coupling_size_MHz": 23.4, "highest_NQR_line_MHz": 11.7}, "As": {"Vzz_1e21_V_per_m2": -1.24, "asymmetry": 0.0, "isotope": "75As", "quadrupole_coupling_size_MHz": 9.31, "highest_NQR_line_MHz": 4.66}}}, "ground_state": {"method": "r²SCAN", "program": "dft", "energy_above_hull_meV_per_atom": 47, "magnetic_order": "none"}, "notes_on_the_results": {"notes": ["By Löwdin's projections, Cu1's d orbitals hold 9.80 electrons, and dxy + dx²−y² − (dxz + dyz)/2 − dz² is +0.03, with z along the axis of Vzz; Cu2's d orbitals hold 9.78 electrons, and dxy + dx²−y² − (dxz + dyz)/2 − dz² is −0.04, with z along the axis of Vzz. These counts move charge from anions to cations, so they compare only between sites with like neighbours, and to about 0.03 electron. A positive imbalance makes Vzz more positive, but uneven p orbitals, which aren't counted, often outweigh it.", "At Ba and As, a coarser mesh of k-points may change the gradient by up to a quarter, or by 0.04 × 10²¹ V/m² where it is small.", "The remaining notes are on the crystal's structure and ground state.", "Another structure of this formula, one from Alexandria in space group Cmmm, lies 29 meV per atom below the crystal."]}, "run_times": {"this_property": ["r²SCAN single point with electric field gradients (7 atoms, 3,200 k-points): 16 s on 16 vCPUs (AMD EPYC).", "r²SCAN single point with electric field gradients (7 atoms, 1,728 k-points): 34 s on 4 vCPUs (AMD EPYC).", "r²SCAN single point (7 atoms, 722 k-points): 22 s on 4 vCPUs (AMD EPYC).", "Together these used 8.0 vCPU-minutes."]}}